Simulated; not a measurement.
{"property": "capture of carriers at a defect's level", "host": "α-Al₂O₃", "formula": "Al2O3", "space_group": "R-3c", "defect": "C on a site of Al next to F on a site of O", "symbol": "C_Al–F_O", "level": "(+2/+1)", "series": ["Capture at the levels of C_Al–F_O in α-Al₂O₃", "Capture at the (+2/+1) level of C_Al in α-Al₂O₃, alone and with a neighbouring defect", "Capture at the (+2/+1) level of F_O in α-Al₂O₃, alone and with a neighbouring defect"], "method": "Every value is calculated by DFT, and not measured, in our plane-wave PAW DFT code. Each is under its method's name: the screened hybrid HSE06; DD-r²SCAN, which is r²SCAN with a share of 1/ε∞ = 0.322 of unscreened exact exchange; the middle-range hybrid HISS; or plain r²SCAN, whose gap is too narrow. The cell has 190 sites, on r²SCAN's lattice, with one mean-value k-point and smooth cutoffs centred on 510 eV (HSE06 and HISS) and 570 eV (DD-r²SCAN and r²SCAN). Each charge's start came from a search of many sites, shapes and spins in r²SCAN and HSE06, on an earlier build. HSE06 relaxed those starts. To find two states that a downhill path joins, one charge's structure is then given the other charge and relaxed. Each method relaxed both states at those spins, and followed each along the line through the minima, with closed shells kept unpolarised. Lower electronic states were searched for at both minima's structures, and not at the other points. The points take a looser SCF tolerance than the default, which moved a test's energy by under 0.2 meV. Where the carrier leaves its orbital on the defect, the difference of the two curves is extended as a straight line. Levels have Kumagai and Oba's correction (Phys. Rev. B 89, 195205), and count from that method's own band edges. The ions beyond the cell are added, as a second vibration that a point charge displaces, to the relaxation energies, Huang–Rhys factors, light, barriers and cross-sections. Cross-sections follow Alkauskas, Yan and Van de Walle (Phys. Rev. B 90, 075202), on each method's anharmonic curves. All take HSE06's electron–phonon coupling with the bands within 26 meV of the edge, uncorrected for the cell's charge, and a point charge's Sommerfeld factor at HSE06's harmonic mean mass. That analysis is by our own code. There is no spin–orbit coupling, dispersion term, vibrational entropy or narrowing of the gap by vibrations.", "lab_check": {"result": "This kind missed most of the marks that were set before it was compared with measurements. Only its levels passed. The figures are HSE06's, mostly for Si, Ge and GaN, and no gate oxide or silicon nitride was checked.", "levels": "Passed in HSE06 and DD-r²SCAN, and missed in the other two. 55 of 57 were found, and missed by 0.13 eV on average (10% of the gap), and by up to 0.67. DD-r²SCAN's missed by 0.13, HISS's by 0.18 and r²SCAN's by 0.28. Differences within a host missed by 0.14 eV, which is 90% of their mean size, though those over 0.2 eV had the right sign in 93% of pairs. The only three in oxides (Ga₂O₃ and ZnO) were all about 0.4 eV too shallow (34 to 71% of their depth). HSE06's gaps of GaN and AlN are 8% too narrow, and the other hybrids' 5 to 16% too wide. Oxides' gaps may be further off.", "relaxation_energies": "Missed. 20 were too large by 0.17 eV on average (53% of the measured mean), as an offset and not a factor, and the other hybrids' were larger still. In GaN about 0.07 eV of that comes from how the measured ones are defined. Changes within a host were good to 28%, and those over 0.1 eV had the right sign in 96% of pairs. Ten phonon energies were 37% too low, largely as they leave out the ions beyond the cell.", "light": "Missed. All 16 energies were too low, by 0.45 eV on average (17%; DD-r²SCAN's missed by 12% and HISS's by 11%) and by up to 1.3 in ZnO, though changes over 0.2 eV within a host all had the right sign. Ten widths in GaN were within 11% on average, but their order was unreliable.", "cross_sections": "Missed badly. 30 of 44 got a value. The 16 that release under three times their relaxation energy were off by a median factor of 10, and by up to 10⁵. The other 14 were off by a median factor of about 6,000, and by up to 10¹⁰ or more, nearly all too low, as were all 7 at attractive centres.", "barriers": "Missed. The cross-sections' own had a value for only 11, which missed by 0.02 eV on average, or as much as their size. Of the 16 classical barriers on the curves, 8 were under 0.1 eV, and the rest were 0.12 to 2.3 eV. So a high barrier or a small cross-section here doesn't show that the real capture is slow."}, "known_error": "A random sample, of 69 levels of 25 defects, was repeated in HSE06 in a cell about twice as large, at one k-point. In gaps over 2 eV the levels moved by 0.3% of the gap on average, the relaxation energies by 1.5% of their mean and the barriers by 5% of theirs. In narrower gaps those were 1.3%, 7% and 27%, the last mostly in a few cases. Cross-sections typically moved under twofold, but at worst by over 10⁵ (in Ge). By the later, fuller set of those repeats, about one in nine distances between the minima, and one in seven Huang–Rhys factors, moved by 10% or more. Searching 26 crossings in all coordinates changed their barriers by about 20% of their mean, and lowered 5 by over 0.1 eV. In a small cell, VASP's HSE06 repeated 172 sums of the two relaxation energies to 0.3% of their mean in the wider gaps, and to 0.5% in the narrower. In one more it ended in another electronic state, and was 55% higher. A barrier that rests on an extended curve is rough. Searching 61 defects again, with three times the random moves, found a lower state at 7 of their 183 stable charges (4%).", "definitions": "Q is the mass-weighted distance along the straight line from the higher charge's minimum (x = 0) to the lower's (x = 1). A charge's relaxation energy is its energy at the other's structure above its own minimum. Its phonon energy is from the cell's curvature along Q about that minimum, and its Huang–Rhys factor counts the phonons in its relaxation. A barrier on the curves is the least classical energy at which the two states meet, with the carrier at its band's edge. Tunnelling or a crossing off the line can make a real activation energy far lower, and a repulsive centre's field adds to it. Marcus's is (released − λ)²/4λ, for the mean relaxation energy λ, where the two are within twofold. A capture is inverted if it releases more than the final charge's relaxation energy. Light's energies are vertical ones, between the level and that band's edge. They're given where they lie in the gap and both charges keep the carrier on the defect, and don't show that it glows. A width is at half height, for a Gaussian. It takes one vibration along the line for all those in the cell, and so is narrower than they would give wherever soft and stiff ones both take part. A cross-section is for direct capture by many phonons alone, into one final structure, and is the coefficient over √(3kT/m), with the density-of-states mass. It leaves out capture through excited or hydrogen-like states, other vibrations, Auger capture and light, so a real one can be far larger. The carrier is taken to be in its band, though many oxides trap holes by themselves. A host's atom between the sites, with an empty site beside it, has sometimes just swung aside by about 1 Å, with its bonds whole. A small v is a vacancy.", "notes_with_values_in_HSE06_unless_they_name_another_method": ["Some of these results are doubtful; see the notes after them."], "band_gap_eV": {"HSE06": 8.11, "DD-r²SCAN": 10.15, "HISS": 9.45, "r²SCAN": 7.15}, "level_above_valence_band_eV": {"HSE06": 4.39, "DD-r²SCAN": 5.37, "HISS": 5.01, "r²SCAN": 3.46}, "distance_between_the_minima_u½Å": {"HSE06": 1.58, "DD-r²SCAN": 1.59, "HISS": 1.57, "r²SCAN": 1.58}, "longest_move_of_an_atom_Å": {"HSE06": 0.25, "DD-r²SCAN": 0.25, "HISS": 0.24, "r²SCAN": 0.25}, "part_of_each_relaxation_energy_from_ions_beyond_the_cell_eV": 0.39, "states": [{"charge": 2, "net_spin_μB": 0, "structure_in_HSE06": "One C lies 0.85 Å from a 6-fold site of Al, with 3 O at 1.29 Å. One F lies on a 4-fold site of O, with 3 Al at 1.85 to 2.13 Å. Those two atoms are 2.76 Å apart.", "relaxation_energy_eV": {"HSE06": 2.3, "DD-r²SCAN": 2.47, "HISS": 2.42, "r²SCAN": 2.23}, "phonon_energy_meV": {"HSE06": 82, "DD-r²SCAN": 85, "HISS": 85, "r²SCAN": 82}, "Huang_Rhys_factor": {"HSE06": 27.0, "DD-r²SCAN": 28.0, "HISS": 28.0, "r²SCAN": 26.0}}, {"charge": 1, "net_spin_μB": 1, "structure_in_HSE06": "One C lies between the sites, with 3 O at 1.38 to 1.39 Å. One F lies on a 4-fold site of O, with 3 Al at 1.85 to 2.10 Å. A 6-fold site of Al is empty, 1.10 Å from the C and 2.13 Å from the F. Those two atoms are 2.97 Å apart.", "relaxation_energy_eV": {"HSE06": 1.84, "DD-r²SCAN": 1.97, "HISS": 1.93, "r²SCAN": 1.82}, "phonon_energy_meV": {"HSE06": 77, "DD-r²SCAN": 79, "HISS": 79, "r²SCAN": 76}, "Huang_Rhys_factor": {"HSE06": 22.0, "DD-r²SCAN": 24.0, "HISS": 23.0, "r²SCAN": 22.0}}], "electron_capture": {"reaction": "C_Al–F_O(+2) + e⁻ → C_Al–F_O(+1)", "centre": "attractive", "energy_released_eV": {"HSE06": 3.72, "DD-r²SCAN": 4.78, "HISS": 4.44, "r²SCAN": 3.69}, "barrier_on_the_curves_eV": {"DD-r²SCAN": "over 2.5"}, "Marcus's_barrier_eV": {"HSE06": 0.33, "DD-r²SCAN": 0.74, "HISS": 0.59, "r²SCAN": 0.34}, "emitted_light_eV": {"HSE06": 1.89, "DD-r²SCAN": 2.81, "HISS": 2.51, "r²SCAN": 1.87}, "its_width_at_0_K_eV": {"HSE06": 0.76, "DD-r²SCAN": 0.79, "HISS": 0.79, "r²SCAN": 0.76}, "absorbed_light_that_frees_the_carrier_eV": {"HSE06": 6.02, "DD-r²SCAN": 7.25, "HISS": 6.86, "r²SCAN": 5.91}, "doubts_on_the_cross_section": "An attractive centre often captures much faster through its hydrogen-like states.", "direct_multiphonon_cross_section_at_300_K_cm²": {"HSE06": 2.5e-18, "DD-r²SCAN": 1.3e-23, "HISS": 1.5e-21, "r²SCAN": 2.9e-18}, "its_range_among_the_hybrids_in_decades": 5.3, "in_HSE06": {"coupling_eV_per_u½Å": 0.15, "coupling_taken_at": "C_Al–F_O(+1)", "Sommerfeld_factor_at_300_K": 20.0, "coefficient_at_300_K_cm³_per_s": 4.8e-11, "cross_section_cm²": {"150 K": 3.7e-18, "450 K": 3.5e-18}, "its_activation_energy_near_300_K_eV": 0.0}}, "hole_capture": {"reaction": "C_Al–F_O(+1) + h⁺ → C_Al–F_O(+2)", "centre": "repulsive", "energy_released_eV": {"HSE06": 4.39, "DD-r²SCAN": 5.37, "HISS": 5.01, "r²SCAN": 3.46}, "Marcus's_barrier_eV": {"HSE06": 0.65, "DD-r²SCAN": 1.11, "HISS": 0.92, "r²SCAN": 0.26}, "emitted_light_eV": {"HSE06": 2.09, "DD-r²SCAN": 2.9, "HISS": 2.58, "r²SCAN": 1.24}, "its_width_at_0_K_eV": {"HSE06": 1.01, "DD-r²SCAN": 1.06, "HISS": 1.06, "r²SCAN": 0.97}, "absorbed_light_that_frees_the_carrier_eV": {"HSE06": 6.23, "DD-r²SCAN": 7.34, "HISS": 6.94, "r²SCAN": 5.28}, "direct_multiphonon_cross_section_at_300_K_cm²": {"HSE06": 2.1e-24, "DD-r²SCAN": "under 1e-24", "HISS": "under 1e-24", "r²SCAN": 4.9e-22}, "in_HSE06": {"coupling_eV_per_u½Å": 0.0017, "coupling_taken_at": "C_Al–F_O(+2)", "Sommerfeld_factor_at_300_K": 0.0013, "coefficient_at_300_K_cm³_per_s": 1.6e-17, "cross_section_cm²": {"150 K": "under 1e-24", "450 K": 1.2e-23}, "its_activation_energy_near_300_K_eV": 0.1}}, "agreement_between_methods": {"the_level_lies": {"in the gap's upper half": "HSE06, DD-r²SCAN and HISS", "in the gap's lower half": "r²SCAN"}, "the_lower_barrier_on_the_curves_is": {"the hole's": "HSE06, DD-r²SCAN, HISS and r²SCAN"}, "the_electron's_capture_is": {"inverted": "HSE06, DD-r²SCAN, HISS and r²SCAN"}, "the_hole's_capture_is": {"inverted": "HSE06, DD-r²SCAN, HISS and r²SCAN"}, "range_of_λ_among_the_hybrids_as_percent_of_its_mean": 7}, "atoms_in_HSE06": {"orbital_that_takes_the_carrier": "By Löwdin's projections at x = 0.5 and one k-point, which can make like atoms differ, it has 58% on C1 (mostly p), 10% on O1 (mostly p), 9% on O2 (mostly p) and 9% on O3 (mostly p), and 1% on the half of the atoms that is furthest from the defect.", "bonds_and_near_distances_that_change_most_Å_from_+2_to_+1": ["O1–Al4 2.288 → 2.150", "Al1–O3 2.269 → 2.134", "Al5–O2 2.292 → 2.167", "Al8–O3 2.311 → 2.190", "Al7–O2 2.308 → 2.192", "Al6–O1 2.274 → 2.165"], "columns": "atom | place at x = 0, in Å from the defect's middle | move to x = 1, in Å | moments at x = 0 and 1, in μB | Bader charges likewise", "nearest_atoms": ["C1 | 0.40 -0.70 1.12 | 0.00 0.00 0.25 | 0.00 0.54 | 2.39 1.63", "F1 | -0.40 0.70 -1.12 | -0.01 -0.02 -0.01 | 0.00 0.00 | -0.93 -0.93", "O1 | 1.04 -1.82 1.16 | 0.07 -0.04 0.00 | 0.00 0.09 | -1.41 -1.43", "O2 | -0.89 -0.70 1.13 | -0.08 -0.04 0.01 | 0.00 0.09 | -1.41 -1.43", "O3 | 1.03 0.42 1.12 | 0.00 0.09 0.02 | 0.00 0.09 | -1.41 -1.43", "Al1 | 0.36 2.13 -0.21 | 0.02 -0.07 0.03 | 0.00 0.01 | 2.60 2.60", "Al2 | -2.07 0.67 -1.98 | 0.00 -0.01 0.00 | 0.00 0.00 | 2.60 2.59", "Al3 | 0.45 -0.82 -2.34 | 0.00 0.00 0.01 | 0.00 0.00 | 2.60 2.60", "Al4 | 2.78 -2.00 -0.32 | -0.07 0.02 0.04 | 0.00 0.01 | 2.59 2.59", "Al5 | -1.92 -2.15 -0.33 | 0.05 0.05 0.04 | 0.00 0.01 | 2.59 2.59", "Al6 | 2.86 -2.08 2.50 | -0.04 0.01 -0.02 | 0.00 0.01 | 2.58 2.58", "Al7 | -2.03 -2.16 2.50 | 0.02 0.03 -0.02 | 0.00 0.01 | 2.58 2.58", "Al8 | 0.36 2.11 2.55 | 0.01 -0.04 -0.03 | 0.00 0.01 | 2.58 2.58"]}, "curves_in_HSE06": {"columns": "x | Q in u½Å | the cell's energy in eV above its own minimum, of C_Al–F_O(+2) | of C_Al–F_O(+1). Brackets mark a point that the curve leaves out, as one charge's electrons are changing their state there or before it, and a dash one that wasn't obtained.", "points": ["-0.84 | -1.33 | 1.395 | 3.927", "-0.55 | -0.86 | 0.598 | 2.945", "-0.27 | -0.42 | 0.141 | 2.127", "0.00 | 0.00 | 0.000 | 1.441", "0.25 | 0.39 | 0.125 | 0.872", "0.50 | 0.79 | 0.495 | 0.411", "0.75 | 1.18 | 1.096 | 0.108", "1.00 | 1.58 | 1.906 | 0.000", "1.29 | 2.03 | 3.051 | 0.149", "1.58 | 2.48 | 4.366 | 0.599", "1.88 | 2.96 | 5.874 | 1.389", "2.22 | 3.49 | (7.571) | 2.576"]}, "host_crystal": {"primitive_cell_Å": ["-4.7596 0.0000 0.0000", "2.3798 -4.1219 0.0000", "-2.3798 1.3740 4.3321"], "supercell_matrix": [[-2, -3, -1], [0, 2, -1], [3, 0, -1]], "nearest_image_Å": 12.7, "means_over_directions_in_r²SCAN": {"optical_permittivity": 3.1, "static_permittivity": 10.1, "mean_longitudinal_optical_phonon_meV": 108}, "masses_of_one_band_and_valley_in_HSE06": {"electron": {"density_of_states": 0.38, "harmonic_mean": 0.38}, "hole": {"density_of_states": 2.1, "harmonic_mean": 0.9}}}, "notes_on_the_results": {"notes_with_values_in_HSE06_unless_they_name_another_method": ["In C_Al–F_O(+1), C has left its site.", "In DD-r²SCAN the bound on the electron's barrier holds only on this straight line. Two parabolas with the mean relaxation energy would cross at under half that height, so a bent path may be far lower."]}, "run_times": ["HSE06 relaxation and search for lower electronic states in our DFT code, 3 runs (190 atoms): 19 to 23 s each on one H100.", "HSE06 in our DFT code: both charges' relaxations, the points of both curves, and the searches for lower electronic states (190 atoms): 179 s on one H100.", "HSE06 relaxation of the perfect supercell, and band edges in the primitive cell, in our DFT code (190 atoms): 22 s on one H200.", "HSE06 electron–phonon couplings with the band edges in our DFT code (190 atoms): 107 s on one H100.", "DD-r²SCAN in our DFT code: both charges' relaxations, the points of both curves, and the searches for lower electronic states (190 atoms): 196 s on one H100.", "DD-r²SCAN relaxation of the perfect supercell, and band edges in the primitive cell, in our DFT code (190 atoms): 15 s on one H100.", "HISS in our DFT code: both charges' relaxations, the points of both curves, and the searches for lower electronic states (190 atoms): 193 s on one H100.", "HISS relaxation of the perfect supercell, and band edges in the primitive cell, in our DFT code (190 atoms): 28 s on one H200.", "r²SCAN in our DFT code: both charges' relaxations, the points of both curves, and the searches for lower electronic states (190 atoms): 623 s on 32 vCPUs (Intel Xeon 6975P-C).", "r²SCAN relaxation of the perfect supercell, and band edges in the primitive cell, in our DFT code (190 atoms): 20 s on 32 vCPUs (Intel Xeon)."]}